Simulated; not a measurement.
{"formula": "RbNaAg2Br4", "space_group": "I222", "property": "relaxed structure and formation energy", "method": {"name": "r²SCAN+rVV10", "program": "dft"}, "notes": ["A learned potential took the relaxation's first steps, and DFT finished it. No distortion of lower symmetry was looked for, except any that an order of spins or orbitals brings, so the crystal may be unstable against one.", "The hull is built from a list of measured and predicted phases of these elements, in the same method. Most of those were relaxed by a learned potential and then loosely by DFT, which in a few left the potential's cell as it was.", "In our tests the cohesive energies of 22 transition metals missed by 0.4 eV per atom on average, and a compound carries its elements' errors in proportion.", "The formation energy is relative to bcc Rb, bcc Na, fcc Ag and solid Br₂.", "Our list of phases has no other structure of this formula, so none was compared.", "r²SCAN+rVV10 puts Cu's and Ag's filled d levels too high, so such a compound's gap is typically 1 to 2 eV too narrow, and can close."], "structure": {"cell": {"a": 7.434, "b": 7.842, "c": 8.31}, "sites": [["Rb", "2a", 0, 0, 0], ["Na", "2c", 0, 0, 0.5], ["Ag", "4j", 0, 0.5, 0.1752], ["Br", "8k", 0.2338, 0.2036, 0.3156]], "relaxed_in": "r²SCAN+rVV10", "before_relaxation": {"source": "a calculated one from the Alexandria database", "space_group": "I222", "cell": {"a": 7.542, "b": 8.184, "c": 8.851}, "sites": [["Rb", "2a", 0, 0, 0], ["Na", "2c", 0, 0, 0.5], ["Ag", "4j", 0, 0.5, 0.1703], ["Br", "8k", 0.2372, 0.1925, 0.3185]]}}, "values": {"formation_energy_eV_per_atom": -1.112, "energy_above_hull_meV_per_atom": 57, "cohesive_energy_eV_per_atom": 2.89, "band_gap_eV": 1.81, "gap_is_direct": false, "least_direct_gap_eV": 2.74, "density_g_per_cm3": 4.41, "volume_Å3_per_atom": 30.27, "magnetic_order": "none", "dimensions_of_bonding": 3, "is_polar": false, "nearest_neighbours_Å": {"Ag–Br": 2.54, "Na–Br": 2.81, "Rb–Br": 3.42}, "neighbours": {"Rb": "8 Br (4 at 3.42 and 4 at 3.53 Å)", "Na": "4 Br at 2.81 Å [NaBr₄ tetrahedron, angles 104 to 114°]", "Ag": "4 Br (2 at 2.54 and 2 at 3.13 Å, the nearest two 177° apart) and 1 Ag at 2.91 Å [AgBr₄, with angles of 87, 91, 136 and 177°]", "Br": "2 Ag at 2.54 and 3.13 Å, 1 Na at 2.81 Å and 2 Rb at 3.42 and 3.53 Å"}, "shortest_distances_of_other_pairs_Å": {"Na–Ag": 3.99}, "lowest_mixture_of_other_formulas": [{"formula": "AgBr", "space_group": "Fm-3m", "share_of_atoms": 0.375, "formation_energy_eV_per_atom": -0.436, "structure_is_from": "the Materials Project"}, {"formula": "Rb2AgBr3", "space_group": "Pnma", "share_of_atoms": 0.375, "formation_energy_eV_per_atom": -1.481, "structure_is_from": "the Materials Project"}, {"formula": "NaBr", "space_group": "Fm-3m", "share_of_atoms": 0.25, "formation_energy_eV_per_atom": -1.8, "structure_is_from": "the Materials Project"}], "energy_above_that_mixture_meV_per_atom": 57}, "notes_on_the_results": {"notes": ["Through its 4 Br, Na shares corners with 8 Ag. Through its 4 Br, Ag shares corners with 4 Na and 4 Ag (Ag–Br–Ag 155°). That count leaves out Rb.", "No moments survive from a start with parallel spins.", "The band gap is indirect, from the zone-boundary point k = (0, 0, 1) to Γ. The least direct gap lies at a point near k = (0, 0, 0.37). Here k is in the reciprocal axes of the conventional cell."], "on_the_method": {"known_error": "On compounds with a large volume per atom in our tests, it missed measured formation enthalpies by 0.06 eV per atom and volumes by 1.7% on average. Its competing phases and elements may have used any of our builds. Put on one zero, their energies agreed within 0.13 meV per atom in nine of ten, but about one magnetic run in fifty ended in another state."}}, "run_times": {"relaxation_and_ground_state": ["The learned potential PET-MAD, first guess at the structure, which DFT may not use (8 atoms): 16 s on 4 vCPUs (AMD EPYC).", "r²SCAN+rVV10 single point, 2 runs (8 atoms): 16 s (192 k-points) and 27 s (45 k-points, spin-polarised) on 4 vCPUs (Intel Xeon).", "r²SCAN+rVV10 relaxation (8 atoms, 45 k-points, 6 steps): 31 s on 4 vCPUs (Intel Xeon).", "r²SCAN+rVV10 single point with band energies, 2 runs (8 atoms, 45 k-points): 18 s (bands at 16 k-points) and 25 s (bands at 51 k-points) on 4 vCPUs (Intel Xeon).", "Together these used 8.9 vCPU-minutes."]}}